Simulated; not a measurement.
{"formula": "Fe10AlB3", "space_group": "Fm-3m", "property": "magnetic moments under pressure", "method": {"name": "r²SCAN, from cells of slightly less and more volume with the shape and atoms relaxed, at 0 K", "program": "dft", "known_error": "In our tests of r²SCAN on three strongly magnetic metals, the net moment's fall with pressure was within 12% of the measured one in two of them, but three times too small in YFe₂, and in 29 crystals whose d ln m/d ln V was 1 or more, another meta-GGA found no magnetic order in half, and typically differed by a factor of two in the rest."}, "notes": ["The remaining notes are on the crystal's structure and ground state.", "r²SCAN puts the magnetic metals Cr, Fe and Co too low in energy beside many of their compounds, so one that has been made can seem unstable, most of all where that element is among its competing phases.", "r²SCAN can give a metal moments that are too large, or that the real one lacks, and can choose the wrong order."], "structure": {"cell": {"a": 10.638}, "sites": [["Fe", "32f", 0.3852, 0.3852, 0.3852], ["Fe", "48h", 0, 0.1697, 0.1697], ["Al", "8c", 0.25, 0.25, 0.25], ["B", "24e", 0.2735, 0, 0]], "relaxed_in": "r²SCAN", "starting_structure": "a calculated one from the Alexandria database"}, "values": {"log_moment_slope_with_log_volume": 0.77, "hydrostatic_bulk_modulus_GPa": 182}, "ground_state": {"method": "r²SCAN", "program": "dft", "energy_above_hull_meV_per_atom": 90, "magnetic_order": "ferromagnetic"}, "notes_on_the_results": {"notes": ["With 2% less and more volume (steps of 0.02 in ln V), and the shape and atoms relaxed, in the same magnetic order, the pressure changes by +3.81 and −3.46 GPa, which is a bulk modulus of 182 GPa.", "The integral of the spin density's size, which is 1.94 μB per atom, changes by −1.53% when squeezed and by +1.55% when stretched, so d ln m/d ln V is 0.77. The net moment changes by −0.320 and +0.338 μB per formula unit."]}, "run_times": {"this_property": ["r²SCAN relaxation in a fixed cell, 3 runs (28 atoms, 7×7×7 k-mesh, spin-polarised): from 29 s (3 steps) to 46 s (4 steps) on 16 vCPUs (AMD EPYC), summing to 2.0 min."]}}